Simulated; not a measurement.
{"material": "YPt2In", "space_group": "P6_3/mmc (194)", "method": "Plane-wave PAW DFT in our DFT code, on a perfect, fully ordered crystal, which may really be disordered, or stable only at another pressure or temperature. The main method, r²SCAN, relaxed it at 0 K within its space group, and searched its primitive cell for a lower electronic or magnetic state. Its Fermi surface is in r²SCAN, PBEsol, LAK (the meta-GGA of Lebeda, Aschebrock and Kümmel), HSE06 and r²SCAN with spin–orbit coupling, all from that structure and any moments, with no further search. Spin–orbit coupling is left out unless it's named. The interpolated bands were cut into sheets at a row of energies, for a thermal mean at 295 K, and Chambers's formula was summed over the electrons' semiclassical orbits on them, without magnetic breakdown. Except in any section on phonons, the scattering isn't calculated. Every state is assumed to have either the same mean free path λ or the same relaxation time, whose size then cancels from the weak-field Hall coefficient.", "definitions": "The Hall tensor R is that of E = (R B) × J, and is negative for electrons. Its mean is a third of its trace. The Hall density is 1/|eR|, from that mean, and counts the carriers only for a single round pocket. ρλ is the resistivity times an equal path, and its mean is that of the mean conductivity. The Hall mobility is the size of the mean R over the mean resistivity, so in an anisotropic metal it mixes directions. It's left out where the anisotropy is extreme, or puts it above the mobility for every choice of axes. The ballistic conductance is per area of the named plane. x lies along a, y in the plane of a and b, and z at right angles to both.", "tests": "Our tests, as shares of a Hall tensor's largest component (or of 0.5e-10 m³/C, if that is more), for assumed scattering: in the main method, finer meshes and sheets moved about 4,000 metals' tensors at 0 K by a median 0.3%, about one in 100 by over 10%, and the worst by 56%. Our own sum over the triangles stands in for the orbits where the usual sheets failed, where ρλ differs over tenfold between directions, or where the tensors at 0 and 295 K lie very far apart. In PBEsol, VASP with BoltzTraP2 repeated 131 cells of up to 8 atoms within a median 2.5% for equal paths and 5% for equal times, though a tenth were over about 20% off, and the worst 73%. The finer settings moved the mean transverse magnetoresistance at 100 T nm by a median 0.3% of itself and up to 20%, where it's over 0.001%. HSE06's k-mesh is twice as coarse as the others', and neither it nor the phonons' meshes were tested.", "lab_check": "Our Hall coefficients missed their lab check, which was fixed beforehand for equal paths. In 15 nonmagnetic compounds at room temperature, two of them silicides and none an aluminide, the main method's differed from the measured ones by a median 59%, with one sign wrong, and 5 of 14 elements' signs were wrong too. For equal times the compounds' differed by 57%, with no sign wrong. With the phonons' own scattering they differed by 39%, with no sign wrong, in the 14 that gave a value. Most of the measurements are of films or were read off figures, and three doubtful ones were left out. Other studies of three of our worst misses, which we looked for only afterwards, differ from those used by up to tenfold and lie nearer to ours, so these figures may overstate our errors up to twofold.", "doubts": ["Some of these results are doubtful; see the notes after them."], "with_the_phonons'_scattering": "Its phonons weren't calculated, so its stability is unchecked too.", "Hall_coefficient_at_295_K_for_assumed_scattering_1e-10_m3_C": {"r²SCAN": {"equal_mean_free_paths": {"field along a": -2.04, "field along c": -0.652, "mean": -1.58}, "equal_relaxation_times": {"field along a": -0.374, "field along c": 1.95, "mean": 0.4}}, "PBEsol": {"equal_mean_free_paths": {"field along a": -2.2, "field along c": -0.765, "mean": -1.72}, "equal_relaxation_times": {"field along a": -0.486, "field along c": 2.14, "mean": 0.39}}, "LAK": {"equal_mean_free_paths": {"field along a": -2.06, "field along c": -0.603, "mean": -1.57}, "equal_relaxation_times": {"field along a": -0.483, "field along c": 2.0, "mean": 0.344}}, "HSE06": {"equal_mean_free_paths": {"field along a": -2.1, "field along c": -0.39, "mean": -1.53}, "equal_relaxation_times": {"field along a": -0.514, "field along c": 1.77, "mean": 0.248}}, "r²SCAN with spin–orbit coupling": {"equal_mean_free_paths": {"field along a": -2.3, "field along c": 0.281, "mean": -1.44}, "equal_relaxation_times": {"field along a": -0.88, "field along c": 2.96, "mean": 0.401}}}, "its_mean_for_equal_paths": {"sign": "All 5 methods with a value have it negative, though they share that assumption.", "range_across_methods_1e-10_m3_C": 0.28, "as_percent_of_their_mean_size": 18.0, "equal_times_give_the_opposite_sign_in": ["r²SCAN", "PBEsol", "LAK", "HSE06", "r²SCAN with spin–orbit coupling"]}, "by_band_in_r²SCAN_for_equal_paths": {"about": "The bands near the Fermi level, upwards in energy, but for those with next to no part. Two that a screw axis sticks together on a face of the zone count as one.", "bands": [{"percent_of_the_conductivity": 0.1, "part_of_the_mean_Hall_coefficient_1e-10_m3_C": 0.065}, {"percent_of_the_conductivity": 35.1, "part_of_the_mean_Hall_coefficient_1e-10_m3_C": 1.18}, {"percent_of_the_conductivity": 64.7, "part_of_the_mean_Hall_coefficient_1e-10_m3_C": -2.82}]}, "magnetoresistance": {"about": "The rise of the resistivity in a field, in % and to no finer than 0.001, for equal paths. It depends only on the field times the path. A mean is over fields and currents along x, y and z. These values have no lab check.", "transverse_mean": {"r²SCAN": {"100 T nm": 1.3, "1000 T nm": 36.0}, "PBEsol": {"100 T nm": 1.3, "1000 T nm": 37.0}, "LAK": {"100 T nm": 1.2, "1000 T nm": 35.0}, "HSE06": {"100 T nm": 1.2, "1000 T nm": 35.0}, "r²SCAN with spin–orbit coupling": {"100 T nm": 1.3, "1000 T nm": 36.0}}, "longitudinal_mean": {"r²SCAN": {"100 T nm": 0.62, "1000 T nm": 15.0}, "PBEsol": {"100 T nm": 0.64, "1000 T nm": 15.0}, "LAK": {"100 T nm": 0.61, "1000 T nm": 15.0}, "HSE06": {"100 T nm": 0.59, "1000 T nm": 14.0}, "r²SCAN with spin–orbit coupling": {"100 T nm": 0.47, "1000 T nm": 11.0}}, "in_r²SCAN_at_100_T_nm": {"field along x": {"current along x": 0.59, "current along y": 1.0, "current along z": 1.4}, "field along y": {"current along x": 1.0, "current along y": 0.58, "current along z": 1.4}, "field along z": {"current along x": 1.4, "current along y": 1.4, "current along z": 0.69}}}, "Fermi_surface": {"r²SCAN": {"rho_lambda_1e-16_ohm_m2": {"along a": 12.1, "along c": 17.0, "mean": 13.4}, "mean_speed_1e5_m_s": 6.24, "ballistic_conductance_1e15_S_m2": {"(0001)": 0.447, "(10-10)": 0.596, "(11-20)": 0.585, "(10-11)": 0.585}}, "PBEsol": {"rho_lambda_1e-16_ohm_m2": {"along a": 12.2, "along c": 17.0, "mean": 13.5}, "mean_speed_1e5_m_s": 5.96, "ballistic_conductance_1e15_S_m2": {"(0001)": 0.448, "(10-10)": 0.589, "(11-20)": 0.578, "(10-11)": 0.578}}, "LAK": {"rho_lambda_1e-16_ohm_m2": {"along a": 12.2, "along c": 17.1, "mean": 13.5}, "mean_speed_1e5_m_s": 6.31, "ballistic_conductance_1e15_S_m2": {"(0001)": 0.442, "(10-10)": 0.591, "(11-20)": 0.581, "(10-11)": 0.58}}, "HSE06": {"rho_lambda_1e-16_ohm_m2": {"along a": 11.7, "along c": 17.3, "mean": 13.2}, "mean_speed_1e5_m_s": 7.02, "ballistic_conductance_1e15_S_m2": {"(0001)": 0.446, "(10-10)": 0.611, "(11-20)": 0.599, "(10-11)": 0.598}}, "r²SCAN with spin–orbit coupling": {"rho_lambda_1e-16_ohm_m2": {"along a": 12.9, "along c": 19.4, "mean": 14.6}, "mean_speed_1e5_m_s": 5.84, "ballistic_conductance_1e15_S_m2": {"(0001)": 0.393, "(10-10)": 0.548, "(11-20)": 0.546, "(10-11)": 0.537}}}, "at_0_K": {"Hall_coefficient_1e-10_m3_C": {"r²SCAN": {"equal_mean_free_paths": {"field along a": -1.94, "field along c": -0.809, "mean": -1.56}, "equal_relaxation_times": {"field along a": -0.361, "field along c": 1.88, "mean": 0.386}}}, "largest_change_of_a_component_with_finer_meshes_and_sheets_in_r²SCAN": {"equal_mean_free_paths": {"1e-10_m3_C": 0.003, "percent_of_the_largest_component": 0.2}, "equal_relaxation_times": {"1e-10_m3_C": 0.002, "percent_of_the_largest_component": 0.1}}}, "copper_calculated_likewise": {"Hall_coefficient_at_295_K_1e-10_m3_C": {"with_the_phonons'_scattering": {"r²SCAN": -0.399, "PBEsol": -0.389, "RPBE": -0.477}, "equal_mean_free_paths": {"r²SCAN": -0.357, "PBEsol": -0.358, "LAK": -0.35, "HSE06": -0.375}, "equal_relaxation_times": {"r²SCAN": -0.452, "PBEsol": -0.453, "LAK": -0.444, "HSE06": -0.472}}, "transverse_magnetoresistance_at_100_T_nm_percent": {"r²SCAN": 0.027, "PBEsol": 0.027, "LAK": 0.027, "HSE06": 0.028}}, "structure_in_r²SCAN": {"conventional_cell": {"lengths_A": [4.548, 4.548, 9.019], "angles_deg": [90.0, 90.0, 120.0]}, "primitive_vectors_A": [[4.548, 0.0, 0.0], [-2.274, 3.9387, 0.0], [0.0, 0.0, 9.019]], "fractional_sites": [["Y", 0.3333, 0.6667, 0.25], ["Y", 0.6667, 0.3333, 0.75], ["Pt", 0.3333, 0.6667, 0.5908], ["Pt", 0.6667, 0.3333, 0.0908], ["Pt", 0.6667, 0.3333, 0.4092], ["Pt", 0.3333, 0.6667, 0.9092], ["In", 0.0, 0.0, 0.0], ["In", 0.0, 0.0, 0.5]]}, "notes_on_the_results": {"doubts": ["In HSE06 the program warned of a possible lower state, with a gap or unpaired spins, though true metals can get that warning too. None was searched for.", "The mean Hall coefficient's sign depends on the scattering: r²SCAN's for equal paths is the opposite of that for equal times, and so may be wrong."]}, "run_times": ["r²SCAN relaxation of the crystal, with a search for lower electronic states, in our DFT code (8 atoms): 259 s on 16 vCPUs (Intel Xeon).", "r²SCAN Fermi sheets at 295 K, with their orbits in a magnetic field, in our DFT code (8 atoms): 383 s on 16 vCPUs (Intel Xeon).", "r²SCAN Fermi sheets at 0 K, with their orbits in a magnetic field, in our DFT code, 2 runs (8 atoms): 37 to 151 s each on 16 vCPUs (Intel Xeon).", "PBEsol Fermi sheets at 295 K, with their orbits in a magnetic field, in our DFT code (8 atoms): 154 s on 16 vCPUs (Intel Xeon).", "LAK Fermi sheets at 295 K, with their orbits in a magnetic field, in our DFT code (8 atoms): 353 s on 16 vCPUs (Intel Xeon).", "HSE06 Fermi sheets at 295 K, with their orbits in a magnetic field, in our DFT code (8 atoms): 321 s on 16 vCPUs (Intel Xeon).", "r²SCAN with spin–orbit coupling Fermi sheets at 295 K, with their orbits in a magnetic field, in our DFT code (8 atoms): 176 s on 16 vCPUs (Intel Xeon)."]}